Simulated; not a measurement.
{"formula": "Rb2PbPdF6", "space_group": "Fm-3m", "property": "effective masses", "method": {"name": "r²SCAN without spin–orbit coupling or phonons, as the bare bands' conductivity masses, averaged over each edge's carriers at 300 K", "program": "The DFT code and BoltzTraP2 26.3.1"}, "notes": ["The distance to the next band is the least at one k-point, among the states within 0.1 eV of the edge.", "The masses are averaged over magnetic domains.", "Spin–orbit coupling on its heavy atoms can change the masses markedly.", "The moments are held in their order, which a real crystal may have lost at 300 K. Another order, even of nearly the same energy, can halve or double a heavy mass.", "The remaining notes are on the crystal's structure and ground state.", "r²SCAN can choose the wrong magnetic order, or give one to a crystal that really has none."], "caution": "Some of these results are doubtful; see the notes after them.", "values": {"electron_mass_mₑ": 13, "electron_density_of_states_mass_mₑ": 19, "effective_density_of_conduction_states_at_300_K_per_cm3": 2.1e+21, "distance_to_the_next_conduction_band_of_its_spin_eV": 0.0, "hole_mass_mₑ": 0.86, "hole_density_of_states_mass_mₑ": 1.7, "effective_density_of_valence_states_at_300_K_per_cm3": 5.8e+19, "distance_to_the_next_valence_band_of_its_spin_eV": 0.49}, "structure": {"cell": {"a": 9.095}, "sites": [["Rb", "8c", 0.25, 0.25, 0.25], ["Pb", "4a", 0, 0, 0], ["Pd", "4b", 0.5, 0.5, 0.5], ["F", "24e", 0.2618, 0, 0]], "relaxed_in": "r²SCAN", "starting_structure": "a calculated one from the Alexandria database"}, "ground_state": {"method": "r²SCAN", "program": "dft", "energy_above_hull_meV_per_atom": 52, "magnetic_order": "antiferromagnetic"}, "notes_on_the_results": {"notes": ["Two bands of one spin meet at the conduction bottom, to within 5 meV.", "The gap of these bands, 1.78 eV, is well under HSE06's, 3.19, so their edges may be other states than the real ones, or have other shapes.", "The magnetic cell is twice as large as the crystal's primitive cell. That folds the bands, so the next band can be the same one, brought from another wavevector.", "The remaining notes are on the crystal's structure and ground state.", "Without a U, the gap in r²SCAN of a compound with moments on an open d shell can be several times too narrow."], "on_the_method": {"known_error": "We have no test on magnets or on bands as narrow as its electrons', whose masses depend strongly on the functional, and whose real carriers often hop as small polarons."}}, "run_times": {"this_property": ["r²SCAN single point with band energies, 5 runs (20 atoms, 108 k-points, spin-polarised): from 22 s (bands at 28 k-points) to 97 s (bands at 320 k-points) on 16 vCPUs (Intel Xeon), summing to 4.1 min.", "BoltzTraP2, band interpolation and Boltzmann transport (20 atoms, 8 bands, 313 irreducible k-points): 4 s on 4 vCPUs (AMD EPYC).", "Together these used 66 vCPU-minutes."]}}